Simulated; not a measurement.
{"formula": "Rb2Sr2US6", "space_group": "C2/m", "property": "band gap", "method": {"name": "HSE06, without phonons or spin–orbit coupling, but for the values that name the coupling", "program": "dft", "known_error": "In our three tests on gaps that end in an empty f level, HSE06 without spin–orbit coupling lay 0 to 1.1 eV above the measured optical gap."}, "notes": ["The change that spin–orbit coupling makes to the gap is from HSE06 made self-consistent with it.", "Coordinates of k are in the reciprocal axes of the conventional cell."], "values": {"band_gap_eV": 2.44, "gap_type": "direct", "valence_top_at": "zone-boundary point k = (0.5, 0.5, −0.5)", "conduction_bottom_at": "zone-boundary point k = (0.5, 0.5, −0.5)", "least_direct_gap_eV": 2.44, "band_gap_with_spin_orbit_eV": 2.23, "gap_type_with_spin_orbit": "indirect, but nearly direct", "least_direct_gap_with_spin_orbit_eV": 2.24}, "structure": {"cell": {"a": 7.329, "b": 12.372, "c": 8.024, "beta": 108.38}, "sites": [["Rb", "4g", 0, 0.1773, 0], ["Sr", "4h", 0, 0.3358, 0.5], ["U", "2c", 0, 0, 0.5], ["S", "4i", 0.2194, 0, 0.3061], ["S", "8j", 0.2127, 0.1474, 0.6931]], "relaxed_in": "r²SCAN+rVV10", "starting_structure": "a calculated one from the Alexandria database"}, "ground_state": {"method": "r²SCAN+rVV10", "program": "dft", "energy_above_hull_meV_per_atom": 51, "band_gap_eV": 1.26, "band_gap_with_spin_orbit_eV": 1.1, "magnetic_order": "none"}, "notes_on_the_results": {"notes": ["The valence bands are as high at the zone-boundary point k = (0, 1, 0), to within 0.01 eV."]}, "run_times": {"this_property": ["HSE06 single point with band energies, 2 runs (11 atoms): 44 s (18 k-points, bands at 2 k-points) and 2.7 min (45 k-points, bands at 6 k-points) on 16 vCPUs (AMD EPYC).", "HSE06+SOC single point with band energies (11 atoms, 18 k-points, bands at 2 k-points): 7.9 min on 16 vCPUs (Intel Xeon).", "Together these used 3.0 vCPU-hours."]}}